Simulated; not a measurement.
{"material": "amorphous C₅₇H₃₁Si₁₂ at 1.929 g/cm³", "family": "covalent amorphous films", "design": {"base": "C", "second": "H", "second_percent": 31, "third": "Si", "third_percent": 12, "fourth": null, "fourth_percent": 0, "packing": 76}, "nominal_atomic_percent": {"C": 57.0, "H": 31.0, "Si": 12.0}, "method": "One cell of this glass, which learned potentials quenched from the melt and DFT then relaxed. One cell's values scatter about the glass's. Springs hindered gas molecules from forming while it was hot, and where there is Si they also hinder any O from bonding to C or H. The density is an input. So fast a quench leaves far more dangling bonds than a real film has, and the composition may really crystallise or unmix. VASP then calculated the cells in r²SCAN+rVV10 at one k-point, without spin. A cell counts as relaxed if no force is over 0.15 eV/Å. A learned potential proposes how the ions follow a strain or a field, and directions in which it slides are pinned. That can leave one cell's modulus a fifth too high. The moduli are Voigt's averages, an upper bound. Neighbours are counted within 0.4 Å of the sum of their covalent radii but not across four-membered rings, and their means are over the atoms other than hydrogen. The mean bond length averages each kind of bond's median, and leaves out bonds to hydrogen. The formation energy is from the elements' crystals and molecules, whose runs had their own cutoff and k-meshes, with no correction. The electrons' responses are plain r²SCAN's. The spectrum is of independent electrons on a finer mesh, with the empty bands raised by HSE06's shift. The index is at 633 nm, from ε∞ in a finite field, with that spectrum's dispersion. A defect's absorption can pull a cell's index below √ε∞.", "check_against_measurements": {"summary": "Against measurements on deposited films, at their measured densities, this method's mean error, and its root-mean-square error in a change, were: Young's modulus 15% high and 31% (9 cases, and 4 with no value); index 31% high and 76% (10 cases, and 7 with no value); dielectric constant κ 4% low and 23% (13 cases, and 1 with no value). Over amorphous materials of all sorts, they were 1% high and 2% for 50 bond lengths, and 1% high and 13% for 53 coordination numbers. The index did no better than predicting no change. No formation energy or thermal conductivity was compared.", "properties": {"Young's modulus": {"bar": "missed, with an error in a change of 31%, against a bar of 22% and 143% for predicting no change", "least_change_taken_as_resolved": "37%"}, "dielectric constant κ": {"bar": "missed, with an error in a change of 23%, against a bar of 15% and 40% for predicting no change", "least_change_taken_as_resolved": "27%"}, "mean bond length": {"bar": "missed, with an error in a change of 2.7% among films, against a bar of 2% and 22% for predicting no change", "least_change_taken_as_resolved": "4%"}, "mean coordination number": {"bar": "missed, with an error in a change of 13% (15% among films), against a bar of 10% and 69% for predicting no change", "least_change_taken_as_resolved": "17%"}}, "failed": {"refractive index": "an error in a change of 76%, against a bar of 3.5% and 18% for predicting no change"}}, "atoms_in_the_cell": {"C": 73, "H": 40, "Si": 15}, "density_g_per_cm3": 1.929, "youngs_modulus_gpa": 117.752, "mean_coordination": 3.477, "mean_bond_length_angstrom": 1.646, "formation_energy_ev_per_atom": 0.214, "pressure_gpa": 4.227, "bulk_modulus_gpa": 83.439, "shear_modulus_gpa": 46.55, "failures": [], "structure_from_the_learned_potential": {"cubic_cell_side_angstrom": 10.483, "positions_angstrom": {"C": [[4.046, 6.133, 0.655], [0.441, 5.952, 1.763], [2.816, 9.782, 9.06], [7.766, 1.993, 6.543], [5.902, 4.398, 9.552], [9.723, 1.335, 4.953], [8.69, 9.537, 1.6], [7.562, 6.276, 10.131], [5.65, 8.577, 2.686], [0.267, 0.341, 4.778], [6.569, 8.095, 1.8], [5.659, 8.807, 5.93], [7.954, 5.911, 0.975], [2.414, 0.411, 8.229], [1.982, 6.442, 4.489], [7.605, 9.064, 8.474], [6.472, 3.414, 8.56], [0.074, 5.426, 8.736], [7.968, 8.319, 1.628], [8.773, 1.101, 5.928], [1.641, 7.91, 1.097], [3.592, 2.715, 3.565], [2.089, 1.358, 5.915], [8.268, 7.899, 7.728], [3.125, 9.642, 6.297], [4.718, 7.803, 6.58], [7.814, 10.389, 7.708], [8.189, 3.456, 6.759], [3.102, 8.496, 8.397], [8.732, 10.372, 6.625], [2.271, 5.548, 7.505], [3.642, 9.786, 4.969], [6.736, 5.614, 9.286], [0.376, 0.314, 1.346], [5.663, 9.67, 3.562], [9.64, 9.362, 6.333], [8.675, 7.077, 1.573], [2.934, 5.952, 8.774], [6.163, 3.873, 4.776], [10.038, 7.105, 1.713], [3.526, 8.571, 7.056], [6.622, 2.004, 8.759], [10.086, 9.535, 1.47], [7.575, 4.692, 1.458], [0.305, 8.304, 1.465], [1.675, 0.836, 4.487], [1.884, 1.707, 8.778], [4.933, 9.442, 4.797], [0.133, 9.576, 5.379], [7.836, 6.648, 7.246], [0.815, 3.723, 4.262], [2.845, 5.729, 1.333], [8.312, 6.252, 5.871], [2.82, 10.427, 3.91], [1.708, 6.521, 1.26], [7.322, 1.237, 7.797], [7.517, 4.3, 2.816], [6.237, 3.99, 3.288], [5.207, 4.022, 2.315], [7.159, 5.594, 7.913], [3.157, 5.255, 6.391], [7.197, 4.17, 7.62], [3.306, 7.339, 9.125], [2.974, 8.579, 0.766], [3.863, 3.81, 2.627], [3.065, 5.659, 5.122], [9.661, 8.261, 7.326], [0.946, 5.313, 7.528], [3.038, 9.853, 10.437], [2.449, 0.261, 6.86], [2.697, 4.544, 2.133], [3.856, 7.499, 0.003], [8.628, 4.301, 3.728]], "H": [[4.492, 7.072, 5.817], [0.784, 0.356, 0.33], [2.381, 7.314, 3.965], [10.166, 8.668, 8.218], [3.891, 5.427, 4.458], [8.028, 6.998, 5.123], [0.05, 5.107, 1.184], [5.052, 1.633, 6.094], [4.084, 4.766, 6.69], [0.474, 4.947, 6.626], [9.193, 3.52, 7.193], [9.505, 5.384, 8.476], [8.047, 9.168, 9.475], [5.179, 7.265, 7.406], [10.262, 7.416, 7.007], [4.832, 7.985, 10.39], [6.277, 7.131, 1.426], [0.92, 8.848, 5.252], [5.274, 4.325, 5.208], [0.239, 6.354, 9.29], [9.405, 6.212, 5.803], [1.247, 1.933, 6.288], [2.934, 2.054, 5.869], [4.05, 2.855, 4.54], [1.232, 6.764, 5.211], [4.928, 6.041, 1.282], [2.168, 5.758, 9.557], [5.948, 9.585, 6.639], [1.662, 2.404, 7.977], [6.543, 8.875, 8.644], [3.477, 8.764, 1.715], [2.384, 9.661, 3.258], [1.266, 0.238, 1.965], [0.258, 4.599, 9.434], [0.979, 3.81, 5.33], [9.326, 5.098, 3.476], [6.573, 8.333, 5.588], [8.151, 7.068, 9.695], [4.823, 7.889, 2.855], [0.932, 1.539, 9.291]], "Si": [[1.812, 2.386, 3.5], [4.081, 4.762, 9.728], [7.88, 0.752, 1.504], [4.025, 0.817, 0.565], [6.238, 1.453, 0.029], [7.816, 4.556, 5.339], [9.764, 2.812, 3.811], [9.914, 1.954, 1.639], [6.258, 2.052, 5.339], [2.964, 2.63, 10.044], [1.541, 3.04, 1.289], [4.119, 1.002, 2.879], [1.323, 5.178, 3.296], [6.467, 0.815, 3.381], [6.193, 3.68, 0.762]]}}, "structure_relaxed_by_dft": {"cubic_cell_side_angstrom": 10.483, "positions_angstrom": {"C": [[4.032, 6.161, 0.641], [0.44, 5.953, 1.774], [2.852, 9.813, 9.057], [7.764, 1.99, 6.539], [5.896, 4.397, 9.523], [9.708, 1.34, 4.915], [8.664, 9.544, 1.618], [7.495, 6.317, 10.107], [5.662, 8.516, 2.785], [0.266, 0.355, 4.737], [6.592, 8.03, 1.864], [5.603, 8.816, 6.019], [7.939, 5.904, 0.929], [2.443, 0.454, 8.211], [2.024, 6.469, 4.519], [7.624, 9.044, 8.464], [6.481, 3.396, 8.564], [0.085, 5.39, 8.782], [7.939, 8.297, 1.621], [8.773, 1.1, 5.907], [1.624, 7.947, 1.09], [3.607, 2.783, 3.61], [2.067, 1.376, 5.903], [8.28, 7.883, 7.68], [3.063, 9.63, 6.272], [4.637, 7.777, 6.548], [7.839, 10.393, 7.714], [8.193, 3.449, 6.74], [3.05, 8.526, 8.386], [8.748, 10.371, 6.601], [2.27, 5.508, 7.51], [3.633, 9.795, 4.954], [6.701, 5.628, 9.248], [0.36, 0.311, 1.34], [5.715, 9.582, 3.636], [9.657, 9.37, 6.299], [8.674, 7.055, 1.518], [2.952, 5.983, 8.746], [6.178, 3.86, 4.747], [10.02, 7.096, 1.685], [3.406, 8.54, 7.004], [6.623, 2.0, 8.774], [10.052, 9.541, 1.479], [7.596, 4.67, 1.397], [0.293, 8.314, 1.452], [1.676, 0.862, 4.468], [1.916, 1.752, 8.757], [4.924, 9.445, 4.84], [0.149, 9.593, 5.343], [7.891, 6.622, 7.228], [0.791, 3.758, 4.253], [2.831, 5.77, 1.336], [8.434, 6.211, 5.876], [2.831, 10.458, 3.885], [1.702, 6.541, 1.25], [7.342, 1.227, 7.8], [7.514, 4.29, 2.773], [6.25, 3.972, 3.249], [5.194, 4.054, 2.272], [7.142, 5.577, 7.872], [3.145, 5.177, 6.39], [7.21, 4.17, 7.614], [3.259, 7.384, 9.119], [2.989, 8.588, 0.775], [3.869, 3.865, 2.633], [3.086, 5.644, 5.14], [9.681, 8.256, 7.271], [0.954, 5.225, 7.574], [3.033, 9.897, 10.441], [2.43, 0.286, 6.853], [2.682, 4.565, 2.119], [3.837, 7.54, 0.016], [8.632, 4.301, 3.679]], "H": [[4.45, 7.092, 5.727], [0.781, 0.33, 0.324], [2.438, 7.34, 3.994], [10.184, 8.626, 8.186], [3.907, 5.4, 4.469], [8.265, 6.999, 5.129], [0.07, 5.076, 1.213], [5.036, 1.678, 6.13], [4.053, 4.643, 6.686], [0.491, 4.752, 6.714], [9.2, 3.509, 7.178], [9.512, 5.355, 8.52], [8.1, 9.129, 9.456], [5.058, 7.19, 7.368], [10.275, 7.412, 6.929], [4.834, 8.001, 10.355], [6.329, 7.019, 1.595], [0.951, 8.872, 5.23], [5.306, 4.349, 5.178], [0.261, 6.328, 9.318], [9.521, 6.032, 5.855], [1.218, 1.946, 6.278], [2.915, 2.074, 5.867], [4.005, 2.923, 4.611], [1.272, 6.789, 5.246], [4.924, 6.042, 1.259], [2.213, 5.782, 9.559], [5.816, 9.593, 6.763], [1.655, 2.438, 7.952], [6.561, 8.86, 8.659], [3.485, 8.772, 1.736], [2.389, 9.704, 3.221], [1.246, 0.237, 1.972], [0.247, 4.565, 9.495], [0.954, 3.834, 5.326], [9.34, 5.083, 3.406], [6.552, 8.369, 5.715], [8.064, 7.133, 9.698], [4.871, 7.79, 3.004], [0.979, 1.575, 9.304]], "Si": [[1.837, 2.443, 3.529], [4.083, 4.807, 9.694], [7.852, 0.765, 1.528], [3.962, 0.893, 0.59], [6.199, 1.432, 0.035], [7.844, 4.553, 5.3], [9.766, 2.821, 3.782], [9.918, 1.96, 1.624], [6.25, 2.052, 5.353], [2.955, 2.705, 10.031], [1.556, 3.065, 1.302], [4.121, 1.1, 2.905], [1.331, 5.227, 3.311], [6.404, 0.783, 3.401], [6.187, 3.701, 0.736]]}}, "run_times": ["melt and quenches on learned NEPs in LAMMPS, and an anneal on PET-MAD-S 1.6, 6 runs (128 to 130 atoms): 4,321 to 5,590 s each on 4 vCPUs (Intel Xeon).", "r²SCAN+rVV10 relaxation in VASP, 5 runs (128 to 130 atoms): 338 to 735 s each on 16 vCPUs (AMD EPYC, Intel Xeon).", "r²SCAN response to a field in VASP, with no result, 2 runs: 60 to 104 s each on 16 vCPUs (AMD EPYC, Intel Xeon).", "r²SCAN+rVV10 elastic constants in VASP, 5 runs (128 to 130 atoms): 651 to 1,120 s each on 16 vCPUs (AMD EPYC, Intel Xeon).", "HSE06 levels in VASP, 3 runs (128 to 130 atoms): 78 to 114 s each on 16 vCPUs (AMD EPYC, Intel Xeon).", "r²SCAN optical spectrum in VASP, 3 runs (128 to 130 atoms): 369 to 629 s each on 16 vCPUs (AMD EPYC).", "r²SCAN response to a field in VASP (128 atoms): 2,878 s on 16 vCPUs (AMD EPYC).", "r²SCAN+rVV10 force constants in VASP (128 atoms): 2,181 s on 16 vCPUs (AMD EPYC)."]}